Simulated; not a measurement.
{"formula": "Y6Bi2TeSe3", "space_group": "C2/m", "property": "electric field gradients and quadrupole couplings", "method": {"name": "r²SCAN+rVV10", "program": "dft", "known_error": "In our tests on 74 crystals, 83 quadrupole couplings of various elements lay typically 10% from the measured ones, and within 25% four times in five, though small ones can be far off."}, "notes": ["The gradients are for atoms at rest. Vzz is the tensor's principal value of largest size. A coupling is the size of eQVzz/h, for the isotope's tabulated quadrupole moment Q (Stone, IAEA, INDC(NDS)-0833, 2021, and for Bi arXiv:2503.19488). A site's number counts its element's sites in the structure's order. The gradients are calculated with harder PAW data than usual, which can change the gradients at elements other than Bi by about a tenth.", "Spin–orbit coupling is left out, which can move the gradients at and beside Bi and Te. In our tests it moved some heavy elements' by next to nothing, and Bi's in Bi₂Se₃ by over half."], "caution": "Some of these results are doubtful; see the notes after them.", "values": {"sites": {"Y1": {"Vzz_1e21_V_per_m2": 0.19, "asymmetry": 0.55}, "Y2": {"Vzz_1e21_V_per_m2": 2.02, "asymmetry": 0.1}, "Y3": {"Vzz_1e21_V_per_m2": -1.79, "asymmetry": 0.04}, "Bi": {"Vzz_1e21_V_per_m2": 2.54, "asymmetry": 0.58, "Vzz_axis": "at 47° to its shortest bond (to Y)", "isotope": "209Bi", "quadrupole_coupling_size_MHz": 26.0, "highest_NQR_line_MHz": 4.2}, "Te": {"Vzz_1e21_V_per_m2": 5.26, "asymmetry": 0.44}, "Se1": {"Vzz_1e21_V_per_m2": -2.91, "asymmetry": 0.47}, "Se2": {"Vzz_1e21_V_per_m2": -2.94, "asymmetry": 0.26}}}, "structure": {"cell": {"a": 18.503, "b": 4.229, "c": 8.489, "beta": 103.78}, "sites": [["Y", "4i", 0.1619, 0, 0.5956], ["Y", "4i", 0.173, 0, 0.0723], ["Y", "4i", 0.495, 0, 0.268], ["Bi", "4i", 0.334, 0, 0.6677], ["Te", "2a", 0, 0, 0], ["Se", "2c", 0, 0, 0.5], ["Se", "4i", 0.334, 0, 0.1658]], "relaxed_in": "r²SCAN+rVV10", "starting_structure": "a calculated one from the Alexandria database"}, "ground_state": {"method": "r²SCAN+rVV10", "program": "dft", "energy_above_hull_meV_per_atom": 32, "magnetic_order": "none"}, "notes_on_the_results": {"notes": ["At Bi, a coarser mesh of k-points changes the gradient by 9%.", "By Löwdin's projections, Bi's p orbital along the axis of Vzz holds 1.33 electrons, and the two across it 1.32 each on average. These counts move charge from anions to cations, so they compare only between sites with like neighbours, and to about 0.03 electron. In our tests an imbalance of under 0.2 electron followed the gradient poorly.", "At Y1, Y2, Y3, Te, Se1 and Se2, a coarser mesh of k-points may change the gradient by up to a quarter, or by 0.04 × 10²¹ V/m² where it is small."]}, "run_times": {"this_property": ["r²SCAN+rVV10 single point with electric field gradients, 2 runs (12 atoms, 800 eV cutoff): 61 s (288 k-points) and 98 s (600 k-points) on 16 vCPUs (AMD EPYC).", "r²SCAN+rVV10 single point (12 atoms, 288 k-points): 28 s on 16 vCPUs (AMD EPYC).", "Together these used 50 vCPU-minutes."]}}